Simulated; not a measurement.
{"formula": "V2Ga", "space_group": "Cmcm", "property": "magnetic moments under pressure", "method": {"name": "r²SCAN, from cells of slightly less and more volume with the shape and atoms relaxed, at 0 K", "program": "dft", "known_error": "In our tests of r²SCAN on three strongly magnetic metals, the net moment's fall with pressure was within 12% of the measured one in two of them, but three times too small in YFe₂, and in 29 crystals whose d ln m/d ln V was 1 or more, another meta-GGA found no magnetic order in half, and typically differed by a factor of two in the rest."}, "caution": "The crystal's structure or ground state is in some doubt; see the notes after the results.", "structure": {"cell": {"a": 4.066, "b": 12.096, "c": 3.345}, "sites": [["V", "4c", 0, 0.0789, 0.25], ["V", "4c", 0, 0.7616, 0.25], ["Ga", "4c", 0, 0.4084, 0.25]], "relaxed_in": "r²SCAN", "starting_structure": "a calculated one from the Alexandria database"}, "values": {"log_moment_slope_with_log_volume": 10.4, "hydrostatic_bulk_modulus_GPa": 141}, "ground_state": {"method": "r²SCAN", "program": "dft", "energy_above_hull_meV_per_atom": 44, "magnetic_order": "antiferromagnetic"}, "notes_on_the_results": {"notes": ["With 2% less and more volume (steps of 0.02 in ln V), and the shape and atoms relaxed, in the same magnetic order, the pressure changes by +3.01 and −2.63 GPa, which is a bulk modulus of 141 GPa. Each 1% of volume changes a by 0.23%, b by 0.40% and c by 0.37%.", "The integral of the spin density's size, which is 0.46 μB per atom, changes by −19.75% when squeezed and by +21.85% when stretched, so d ln m/d ln V is 10.40.", "The remaining notes are on the crystal's structure and ground state.", "Another structure of this formula, one from OQMD in space group I4/mmm, lies 8 meV per atom below the crystal.", "DFT often gives a metal weak moments that the real one lacks, so this one's may not be real.", "In its magnetic order, a distortion strains the crystal by up to 0.2%, which is averaged out in the structure that is given."]}, "run_times": {"this_property": ["r²SCAN relaxation in a fixed cell, 9 runs (12 atoms, 540 k-points, spin-polarised): from 48 s (4 steps) to 1.8 min (3 steps) on 16 vCPUs (Intel Xeon), summing to 10 min."]}}